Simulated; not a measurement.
{"formula": "AlTa2O6", "space_group": "P4_2/mnm", "property": "Bader charges", "method": {"name": "r²SCAN, with Bader's analysis of the density", "program": "our DFT code", "known_error": "In our tests on over 100 crystals, our DFT code's and VASP's mean charges of an element differed by 0.01 e in the median, and by about 0.3 e at most, in perchlorates, where our DFT code's match a calculation with all the electrons."}, "notes": ["A Bader charge is not an oxidation state: in a salt it's usually smaller, and in an alloy it also counts how the atoms share the space.", "Our own script averages the atoms' charges, and gives any maximum of the density on a bond between two like atoms of a non-metal or metalloid to those atoms.", "The values leave out spin–orbit coupling.", "The remaining notes are on the crystal's structure and ground state.", "r²SCAN can choose the wrong magnetic order, or give one to a crystal that really has none."], "caution": "The crystal's structure or ground state is in some doubt; see the notes after the results.", "structure": {"cell": {"a": 4.632, "c": 8.98}, "sites": [["Al", "2a", 0, 0, 0], ["Ta", "4e", 0, 0, 0.3392], ["O", "4f", 0.2859, 0.2859, 0], ["O", "8j", 0.3053, 0.3053, 0.3398]], "relaxed_in": "r²SCAN", "starting_structure": "a calculated one from the Alexandria database"}, "values": {"mean_charges_e": {"Al": 2.6, "Ta": 2.85, "O": -1.38}, "mean_basin_volumes_Å3": {"Al": 3.2, "Ta": 9.6, "O": 12.3}}, "ground_state": {"method": "r²SCAN", "program": "our DFT code", "energy_above_hull_meV_per_atom": 34, "magnetic_order": "antiferromagnetic"}, "notes_on_the_results": {"notes": ["The remaining notes are on the crystal's structure and ground state.", "Where a spin is spread over several atoms, as here, the gap in r²SCAN was typically about half of HSE06's in our tests."]}, "run_times": {"this_property": ["Our DFT code, r²SCAN single point with Bader charges (18 atoms, 192 k-points, spin-polarised): 17 s on 16 vCPUs (AMD EPYC)."]}}